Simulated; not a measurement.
{"property": "XPS core-level shifts at a defect", "host": "4H-SiC", "formula": "SiC", "space_group": "P6_3mc", "defect": "an interstitial O", "symbol": "O_i(0)", "charge": 0, "series": ["Core-level shifts of O in 4H-SiC", "Core-level shifts of the host's atoms around an interstitial guest in 4H-SiC"], "method": "Every value is calculated by DFT, and not measured, in the plane-wave PAW program VASP 6.6.1. The cell has 160 sites, on a lattice from r²SCAN in our DFT code, with one mean-value k-point, a cutoff of 410 eV and the PAW files C, O and Si_GW. The start is the lowest state of this charge in an earlier search of many sites, shapes and spins, in r²SCAN and HSE06. Its relaxation is in the meta-GGA r²SCAN, as a closed shell. That state's bonds, charges and core levels are used to choose at most three atoms, within 5.5 Å of the defect. On that structure, r²SCAN, the screened hybrid HSE06 and the GGA PBEsol give each one's binding energy as the difference of two total energies (ΔSCF), without and with a whole core hole. Its electron leaves the cell, the valence electrons relax, and the atoms and the other core electrons are held. The hole has no spin, and there is no spin–orbit coupling. Such an energy holds a constant of the PAW file, so only its shift is given, from a reference in the same supercell. Our own code aligns each cell with the perfect one by its far atoms' core levels, and takes out the potential of a charged defect's images, as Kumagai and Oba's point charges (Phys. Rev. B 89, 195205) in the crystal's calculated static permittivity. Bader charges are from critic2, with the smooth valence density summed in the whole density's basins, so they can differ from all-electron ones. The warm-ups start from neutral atoms' density, which in a charged cell draws a harmless warning from VASP's mixer (BRMIX).", "definitions": "A positive shift is to a higher binding energy. It's that between two peaks of one sample, with one Fermi level, in the limit of few defects. A defect that moves the Fermi level also moves all the peaks together, which isn't counted. A charged defect's own potential is counted, with no screening by free carriers or by a nearby defect of the other sign. The initial-state part is from the Kohn–Sham core level in the ground state, and the screening part is the rest, which is negative where the electrons screen the hole better than at the reference. The final state is the one that an SCF with a closed shell reached, and there are no satellites, widths or intensities. Few atoms lie beside a dilute defect, so a shift doesn't show that its peak could be seen. A small v is a vacancy.", "lab_check": "This method missed its lab check, whose mark was a mean miss of 25%. On 36 shifts of a host's atom with one or two known bonds changed, r²SCAN's mean miss was 0.63 eV, or 56% of the measured shifts' mean size (59% in HSE06 and 52% in PBEsol). Of the 34 that were measured at 0.3 eV or more, it gave 33 the right sign and 1 almost no shift, but it gave the smaller shift of Si–H in silicon the wrong sign. All are lines of O, C, Si, Ge or As, so no metal's line was checked, and none was measured at a lone defect in a bulk crystal. They are of the same bond at a surface, at an interface or in a film, where its strain, screening and charge differ. Our shift was too large in 13 of the 14 where our defect was charged (mostly O–H), and too small in 15 of the 22 where it was neutral. On 6 shifts between two forms of a guest, mostly in heavily doped or implanted samples, r²SCAN's mean miss was 2.55 eV (89%), with every sign right. Most of that miss is from two shifts in SiO₂ between forms of opposite charge, which it made about 2.5 times too large.", "known_error": "In our tests in r²SCAN, a cell about twice as large moved 35 shifts at 16 charged defects by a mean 0.02 eV (1.5% of their mean size) and at most 0.08, and 12 shifts at 6 neutral ones by a mean 0.04 eV (6%) and at most 0.15, at a deep defect in silicon. A cutoff of 600 eV with harder PAW files for the light elements moved 20 shifts by a mean 0.01 eV (0.7%). Like atoms' core levels in the perfect cells differ by up to 0.04 eV, and mostly by under 0.01, so a shift of under 0.1 eV means little. Searching 61 defects again, with three times the random moves, found a lower state at 7 of their 183 stable charges (4%).", "notes": ["In our tests on a few gas molecules, the frozen core of this PAW file for Si made Si 2p shifts about 10% larger than all-electron ΔSCF's in PySCF with bonds to F or Cl, and about 20% with bonds to O."], "lines": [{"line": "O 1s", "atom": "O1", "which": "the defect's own O", "neighbours_in_r²SCAN": "1 C at 1.41 Å and 2 Si at 1.59 to 2.00 Å", "Bader_charge_in_r²SCAN_e": -1.47, "against": "the line of O_C(+2) in the same crystal", "shift_eV": {"r²SCAN": -2.25, "HSE06": -2.26, "PBEsol": -2.01}, "agreement_between_methods": "The three methods agree on the sign. They span 0.25 eV, or 12% of their mean size.", "parts_in_r²SCAN_eV": {"initial_state": -3.08, "screening": 0.83}, "alignment_and_images_included_in_r²SCAN_eV": -0.62, "reference_sites_in_r²SCAN": [{"neighbours": "4 Si at 2.00 to 2.02 Å", "Bader_charge_e": -1.66}]}, {"line": "Si 2p", "atom": "Si3", "which": "the Si whose bonds the defect changes most, or one of several such, which is on or near a site of its own, 1.6 Å from the nearest part of the defect", "neighbours_in_r²SCAN": "1 O at 1.59 Å and 3 C at 1.84 to 1.86 Å", "Bader_charge_in_r²SCAN_e": 2.85, "against": "the line of Si on the same kind of site in the perfect crystal", "shift_eV": {"r²SCAN": 0.22, "HSE06": 0.21, "PBEsol": 0.19}, "shift_from_the_mean_line_of_all_its_sites_eV": {"r²SCAN": 0.24, "HSE06": 0.23, "PBEsol": 0.21}, "agreement_between_methods": "The three methods agree on the sign. They span 0.03 eV, or 15% of their mean size.", "parts_in_r²SCAN_eV": {"initial_state": 0.06, "screening": 0.16}, "alignment_and_images_included_in_r²SCAN_eV": 0.04, "reference_sites_in_r²SCAN": [{"share": 0.5, "neighbours": "4 C at 1.88 to 1.89 Å", "Bader_charge_e": 2.74, "shift_from_the_mean_eV": -0.02}, {"is_this_atom's": true, "share": 0.5, "neighbours": "4 C at 1.89 to 1.90 Å", "Bader_charge_e": 2.73, "shift_from_the_mean_eV": 0.02}]}, {"line": "C 1s", "atom": "C2", "which": "the C whose bonds the defect changes most, or one of several such, which is on or near a site of its own, 1.4 Å from the nearest part of the defect", "neighbours_in_r²SCAN": "1 O at 1.41 Å and 3 Si at 1.84 to 1.87 Å", "Bader_charge_in_r²SCAN_e": -1.5, "against": "the line of C on the same kind of site in the perfect crystal", "shift_eV": {"r²SCAN": 0.96, "HSE06": 0.95, "PBEsol": 0.94}, "shift_from_the_mean_line_of_all_its_sites_eV": {"r²SCAN": 0.93, "HSE06": 0.92, "PBEsol": 0.91}, "agreement_between_methods": "The three methods agree on the sign. They span 0.02 eV, or 2% of their mean size.", "parts_in_r²SCAN_eV": {"initial_state": 0.73, "screening": 0.23}, "alignment_and_images_included_in_r²SCAN_eV": 0.04, "reference_sites_in_r²SCAN": [{"is_this_atom's": true, "share": 0.5, "neighbours": "4 Si at 1.88 to 1.90 Å", "Bader_charge_e": -2.73, "shift_from_the_mean_eV": -0.03}, {"share": 0.5, "neighbours": "4 Si at 1.89 Å", "Bader_charge_e": -2.73, "shift_from_the_mean_eV": 0.03}]}], "structure_in_r²SCAN": {"shape": "One O lies 0.97 Å from a 4-fold site of C, with 1 C at 1.41 Å and 2 Si at 1.59 to 2.00 Å. Of the host's other atoms, these have drawn apart: Si–C from 1.90 to 2.80 Å. The site of C that holds C and O is of kind 1 of 2, which has 4 Si at 1.88 to 1.90 Å in the perfect crystal.", "largest_force_eV_per_Å": 0.03, "triplet_above_the_closed_shell_at_this_structure_and_k_point_eV": 2.96, "nearest_and_most_shifted_atoms": {"columns": "atom, x, y and z (Å from the defect's middle), Bader charge (e), and initial-state shift (eV; C 1s, O 1s and Si 2p) from its own site in the perfect crystal, or for one of the defect's own atoms from its reference", "rows": ["O1 0.000 0.000 0.000 -1.47 -3.08", "C2 0.012 -0.597 1.283 -1.50 +0.73", "Si3 0.011 -0.490 -1.517 +2.85 +0.06", "Si4 0.014 1.254 1.558 +2.79 +0.08", "C5 0.013 1.325 -1.922 -2.72 -0.36", "Si6 -1.579 -1.481 1.551 +2.75 -0.24", "Si7 1.603 -1.479 1.550 +2.75 -0.24", "C8 -1.501 2.117 0.813 -2.70 +0.03", "C9 1.530 2.114 0.814 -2.70 +0.03", "C10 -1.541 -1.443 -1.804 -2.75 +0.03", "C11 1.564 -1.442 -1.800 -2.75 +0.03", "Si12 -1.501 2.120 -1.109 +2.71 +0.03", "Si13 1.528 2.118 -1.109 +2.72 +0.03", "C14 -3.043 -0.553 0.809 -2.72 +0.14", "C15 3.067 -0.550 0.813 -2.72 +0.13", "Si16 -3.046 -0.543 -1.097 +2.72 +0.10", "C17 0.013 1.288 3.429 -2.75 -0.31", "Si18 0.013 1.298 -3.741 +2.77 -0.23", "Si19 0.011 3.045 4.000 +2.74 -0.16"]}, "references": {"O_C(+2)": "One O lies on a 4-fold site of C, with 4 Si at 2.00 to 2.02 Å. The site of C that holds O is of kind 1 of 2, which has 4 Si at 1.88 to 1.90 Å in the perfect crystal."}, "primitive_cell_Å": ["3.0779 0.0000 0.0000", "-1.5390 2.6655 0.0000", "0.0000 0.0000 10.0772"], "supercell_matrix": [[0, 4, 0], [2, -1, -1], [-5, -2, 0]], "nearest_image_Å": 12.3}, "run_times": ["r²SCAN relaxation in VASP, with core levels and a triplet's single point, 2 runs (160 to 161 atoms): 489 to 726 s each on 16 vCPUs (Intel Xeon).", "r²SCAN relaxation of the perfect cell in VASP, with core levels and Bader charges (160 atoms): 369 s on 16 vCPUs (AMD EPYC).", "r²SCAN single point in VASP, and its Bader charges in critic2, 3 runs (160 to 161 atoms): 170 to 310 s each on 16 vCPUs (AMD EPYC).", "r²SCAN single points without a core hole and with each, in VASP, from a semilocal warm-up, 4 runs (160 to 161 atoms): 379 to 752 s each on 16 vCPUs (AMD EPYC, Intel Xeon).", "HSE06 single point without a core hole, in VASP, from a semilocal warm-up, 3 runs (160 to 161 atoms): 546 to 713 s each on 16 vCPUs (AMD EPYC).", "HSE06 single point with a core hole, in VASP, from a semilocal warm-up, 8 runs (160 to 161 atoms): 397 to 757 s each on 16 vCPUs (AMD EPYC, Intel Xeon).", "PBEsol single points without a core hole and with each, in VASP, from a semilocal warm-up, 4 runs (160 to 161 atoms): 113 to 573 s each on 16 vCPUs (AMD EPYC).", "PBEsol single point without a core hole, in VASP, from a semilocal warm-up (160 atoms): 72 s on 16 vCPUs (AMD EPYC)."]}